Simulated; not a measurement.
{"formula": "YAlO3", "space_group": "P6_3/mmc", "property": "an insulator's gap by self-consistent GW, the same whatever the starting functional", "method": {"name": "QSGW, starting from the crystal as relaxed in r²SCAN", "program": "VASP 6.6.1; our DFT code", "as_run": ["QSGW, by VASP on top of our DFT code's G₀W₀, on the structure that r²SCAN relaxed in our DFT code, without spin–orbit coupling or phonons. Starting from HSE06, the levels and orbitals are iterated in both G and the screening."], "by_quantity": ["band gap, least direct gap: QSGW"], "in_general": "Quasiparticle self-consistent GW iterates the levels and orbitals until they reproduce themselves, so it doesn't depend on the starting functional. Its screening lacks the attraction between electrons and holes and is too weak, so its gaps were 0.55 eV wider than measured ones on average over 154 crystals (Großmann and colleagues, 2025). Spin–orbit coupling and phonons, which both narrow gaps, are left out. Our DFT code calculates the first step and VASP the further cycles. Our own scripts extrapolate the first step in plane waves and k-points, add the cycles' change, corrected for their coarse mesh, and interpolate onto denser bands.", "caveats": ["This hexagonal YAlO₃ follows an early report. A later study finds that compound to hold carbonate."]}, "notes": ["QSGW, by VASP on top of our DFT code's G₀W₀, on the structure that r²SCAN relaxed in our DFT code, without spin–orbit coupling or phonons. Starting from HSE06, the levels and orbitals are iterated in both G and the screening."], "structure": {"cell": {"a": 3.456, "c": 11.365}, "sites": [["Y", "2a", 0, 0, 0], ["Al", "2c", "1/3", "2/3", 0.25], ["O", "2b", 0, 0, 0.25], ["O", "4f", "1/3", "2/3", 0.0916]], "relaxed_in": "r²SCAN", "starting_structure": "a calculated one from the Materials Project"}, "values": {"band_gap_by_QSGW_in_eV": 7.59, "least_direct_gap_by_QSGW_in_eV": 7.98}, "notes_on_the_results": {"notes": ["Band gap by QSGW: 7.59 eV, indirect, from K to Γ. The least direct gap is 7.98 eV, at Γ.", "Between the two edge states HSE06 gives a gap of 5.35 eV, one step of GW from it gives 6.56 and QSGW gives 7.59."], "on_the_method": {"caveats": ["The numerical error is about ±0.14 eV, its largest part from the first step's extrapolations."], "uncertainty_of_the_calculation": {"band gap": "0.14 eV"}}}, "run_times": {"this_calculation": ["Our DFT code, G₀W₀@HSE06 quasiparticle energies with their ground state (10 atoms, 54 k-points, 299 bands, 100 eV screening cutoff): 37 s on 4 vCPUs (AMD EPYC).", "Our DFT code, G₀W₀@HSE06 quasiparticle energies with their ground state (10 atoms, 98 k-points, 299 bands, 100 eV screening cutoff): 67 s on 16 vCPUs (Intel Xeon).", "Our DFT code, G₀W₀@r²SCAN quasiparticle energies with their ground state, 4 runs (10 atoms, 9 k-points): from 6 s (299 bands, 100 eV screening cutoff) to 44 s (1,159 bands, 260 eV screening cutoff) on 4 vCPUs (AMD EPYC), summing to 72 s.", "Our DFT code, r²SCAN single point with band energies, 2 runs (10 atoms, 98 k-points): 4 s (bands at 2 k-points) and 5 s (bands at 24 k-points) on 4 vCPUs."]}}